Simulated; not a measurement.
{"formula": "Y3Cr2N6", "space_group": "C2/m", "property": "altermagnetism and spin splitting", "method": {"name": "r²SCAN", "program": "dft", "known_error": "Its classing of a given order agreed with a second analysis for all 137 antiferromagnets in our tests, so it is as sure as the calculated order and structure."}, "notes": ["The remaining notes are on the crystal's structure and ground state.", "The crystal's structure is within 0.1 Å of space group Immm.", "r²SCAN can give a metal moments that are too large, or that the real one lacks, and can choose the wrong order."], "caution": "The crystal's structure or ground state is in some doubt; see the notes after the results.", "structure": {"cell": {"a": 19.123, "b": 3.612, "c": 3.894, "beta": 101.66}, "sites": [["Y", "2a", 0, 0, 0], ["Y", "4i", 0.1783, 0, 0.1812], ["Cr", "4i", 0.3971, 0, 0.3949], ["N", "4i", 0.08, 0, 0.5775], ["N", "4i", 0.3019, 0, 0.3072], ["N", "4i", 0.4108, 0, 0.9138]], "relaxed_in": "r²SCAN", "starting_structure": "a calculated one from the Alexandria database"}, "values": {"is_altermagnet": false, "largest_spin_moment_within_a_sphere_μB": 1.04}, "ground_state": {"method": "r²SCAN", "program": "dft", "energy_above_hull_meV_per_atom": 140, "magnetic_order": "antiferromagnetic"}, "notes_on_the_results": {"notes": ["In the calculated order, spins are parallel out to 3.61 Å, and opposed in all of the Cr–Cr pairs at 3.85 Å and in all at 3.89 Å. The real crystal's pattern can be another.", "It isn't an altermagnet, since a translation takes one spin's atoms to the other's, which makes the two spins' bands the same at every k-point. None of the orders that were searched is one.", "The remaining notes are on the crystal's structure and ground state.", "The crystal's relaxation began in space group I4/mmm with 11 atoms in the primitive cell, and didn't keep that symmetry.", "Against the structure on which the magnetic orders were first compared, the lowest one's relaxation strains the crystal by up to 3.8% and shifts atoms by up to 0.09 Å."]}}